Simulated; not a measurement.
{"formula": "Nb2CrCo3", "space_group": "R-3m", "property": "magnetic moments under pressure", "method": {"name": "r²SCAN, from cells of slightly less and more volume with the shape and atoms relaxed, at 0 K", "program": "dft", "known_error": "In our tests of r²SCAN on three strongly magnetic metals, the net moment's fall with pressure was within 12% of the measured one in two of them, but three times too small in YFe₂, and in 29 crystals whose d ln m/d ln V was 1 or more, another meta-GGA found no magnetic order in half, and typically differed by a factor of two in the rest."}, "notes": ["The remaining notes are on the crystal's structure and ground state.", "r²SCAN puts the magnetic metals Cr, Fe and Co too low in energy beside many of their compounds, so one that has been made can seem unstable, most of all where that element is among its competing phases.", "r²SCAN can give a metal moments that are too large, or that the real one lacks, and can choose the wrong order."], "caution": "Some of these results are doubtful; see the notes after them.", "structure": {"cell": {"a": 4.841, "c": 11.67}, "sites": [["Nb", "6c", 0, 0, 0.3733], ["Cr", "3a", 0, 0, 0], ["Co", "9d", 0.5, 0, 0.5]], "relaxed_in": "r²SCAN", "starting_structure": "a calculated one from the Alexandria database"}, "values": {"log_moment_slope_with_log_volume": 3.95, "hydrostatic_bulk_modulus_GPa": 167}, "ground_state": {"method": "r²SCAN", "program": "dft", "energy_above_hull_meV_per_atom": 83, "magnetic_order": "antiferromagnetic", "kind_of_order_is_decided_in_this_method": false}, "notes_on_the_results": {"notes": ["With 2% less and more volume (steps of 0.02 in ln V), and the shape and atoms relaxed, in the same magnetic order, the pressure changes by +3.37 and −3.31 GPa, which is a bulk modulus of 167 GPa. Each 1% of volume changes a by 0.32% and c by 0.37%.", "The integral of the spin density's size, which is 1.11 μB per atom, changes by −8.76% when squeezed and by +7.04% when stretched, so d ln m/d ln V is 3.95.", "Its elastic constants give a hydrostatic bulk modulus of 180 GPa instead, so the modulus and any slopes are rough.", "The remaining notes are on the crystal's structure and ground state.", "The magnetic order is undecided, since the lowest states are too close to rank with confidence.", "In its magnetic order, a distortion strains the crystal by up to 1.8% and shifts atoms by up to 0.04 Å, which is averaged out in the structure that is given."]}, "run_times": {"this_property": ["r²SCAN relaxation in a fixed cell, 9 runs (12 atoms, 576 k-points, spin-polarised): from 43 s (3 steps) to 2.7 min (4 steps) on 16 vCPUs, summing to 11 min."]}}